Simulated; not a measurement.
{"formula": "AuInSnS3", "space_group": "Cmcm", "property": "electric field gradients and quadrupole couplings", "method": {"name": "r²SCAN", "program": "dft", "known_error": "These runs use's own PAW data, which differ from the ground state's."}, "notes": ["The gradients are for atoms at rest. Vzz is the tensor's principal value of largest size. A coupling is the size of eQVzz/h, for the isotope's tabulated quadrupole moment Q (Stone, IAEA, INDC(NDS)-0833, 2021). A site's number counts its element's sites in the structure's order.", "Spin–orbit coupling is left out, which can move the gradients at and beside Au, In and Sn. In our tests it moved some heavy elements' by next to nothing, and Bi's in Bi₂Se₃ by over half."], "values": {"sites": {"Au": {"Vzz_1e21_V_per_m2": -43.3, "asymmetry": 0.01, "Vzz_axis": "along c (towards a neighbouring S)", "isotope": "197Au", "quadrupole_coupling_size_MHz": 573, "highest_NQR_line_MHz": 286}, "In": {"Vzz_1e21_V_per_m2": 7.84, "asymmetry": 0.22, "isotope": "115In", "quadrupole_coupling_size_MHz": 146, "highest_NQR_line_MHz": 24.3}, "Sn": {"Vzz_1e21_V_per_m2": 17.0, "asymmetry": 0.68}, "S1": {"Vzz_1e21_V_per_m2": -0.73, "asymmetry": 0.79, "isotope": "33S", "quadrupole_coupling_size_MHz": 1.22, "highest_NQR_line_MHz": 0.672}, "S2": {"Vzz_1e21_V_per_m2": 5.69, "asymmetry": 0.27, "isotope": "33S", "quadrupole_coupling_size_MHz": 9.54, "highest_NQR_line_MHz": 4.83}}}, "structure": {"cell": {"a": 3.842, "b": 14.207, "c": 10.196}, "sites": [["Au", "4c", 0, 0.3435, 0.25], ["In", "4a", 0, 0, 0], ["Sn", "4c", 0, 0.6844, 0.25], ["S", "4c", 0, 0.0548, 0.25], ["S", "8f", 0, 0.3747, 0.0248]], "relaxed_in": "r²SCAN", "starting_structure": "a calculated one from the Open Quantum Materials Database"}, "ground_state": {"method": "r²SCAN", "program": "dft", "energy_above_hull_meV_per_atom": 23, "magnetic_order": "none"}, "notes_on_the_results": {"notes": ["By Löwdin's projections in the DFT code, Au's d orbitals hold 9.64 electrons, and dxy + dx²−y² − (dxz + dyz)/2 − dz² is +0.19, with z along the axis of Vzz. These counts move charge from anions to cations, so they compare only between sites with like neighbours, and to about 0.03 electron. A positive imbalance makes Vzz more positive, but uneven p orbitals, which aren't counted, often outweigh it.", "The gradient at Au is less sure than the known error says. Those of linear gold(I) were 11 to 38% too small, and those of square-planar gold(III) up to 1.9 mm/s off, most of all where the measured one is near zero.", "The remaining notes are on the crystal's structure and ground state.", "At its size, the gap in r²SCAN is typically 20 to 40% too narrow, by our tests, and can be under half the real one."]}, "run_times": {"this_property": ["r²SCAN single point with electric field gradients (12 atoms, 144 k-points): 30 s on 4 vCPUs (Intel Xeon).", "r²SCAN single point (12 atoms, 144 k-points): 20 s on 4 vCPUs (AMD EPYC).", "Together these used 3.3 vCPU-minutes."]}}